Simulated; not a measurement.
{"formula": "CdIn2O4", "space_group": "Fd-3m", "property": "electric field gradients and quadrupole couplings", "method": {"name": "r²SCAN", "program": "dft", "known_error": "In our tests on 74 crystals, 83 quadrupole couplings of various elements lay typically 10% from the measured ones, and within 25% four times in five, though small ones can be far off."}, "notes": ["The gradients are for atoms at rest. Vzz is the tensor's principal value of largest size. A coupling is the size of eQVzz/h, for the isotope's tabulated quadrupole moment Q (Stone, IAEA, INDC(NDS)-0833, 2021).", "Spin–orbit coupling is left out, which can move the gradients at and beside In. In our tests it moved some heavy elements' by next to nothing, and Bi's in Bi₂Se₃ by over half.", "The remaining notes are on the crystal's structure and ground state.", "The gap of an oxide of Zn, Cd, In or tetravalent Sn in r²SCAN is often half the real one."], "structure": {"origin_choice": 2, "cell": {"a": 9.201}, "sites": [["Cd", "8a", 0.125, 0.125, 0.125], ["In", "16d", 0.5, 0.5, 0.5], ["O", "32e", 0.2631, 0.2631, 0.2631]], "relaxed_in": "r²SCAN", "starting_structure": "a measured one from the Crystallography Open Database"}, "values": {"sites": {"Cd": {"Vzz_1e21_V_per_m2": 0.0}, "In": {"Vzz_1e21_V_per_m2": -5.04, "asymmetry": 0.0, "Vzz_axis": "along ⟨111⟩", "isotope": "115In", "quadrupole_coupling_size_MHz": 94.1, "highest_NQR_line_MHz": 15.7}, "O": {"Vzz_1e21_V_per_m2": 1.42, "asymmetry": 0.0, "isotope": "17O", "quadrupole_coupling_size_MHz": 0.879, "highest_NQR_line_MHz": 0.264}}}, "ground_state": {"method": "r²SCAN", "program": "dft", "energy_above_hull_meV_per_atom": 0, "magnetic_order": "none"}, "notes_on_the_results": {"notes": ["Among the atoms of In, Vzz lies along 4 different directions.", "By Löwdin's projections, In's p orbital along the axis of Vzz holds 0.40 electrons, and the two across it 0.41 each on average. These counts move charge from anions to cations, so they compare only between sites with like neighbours, and to about 0.03 electron. In our tests an imbalance of under 0.2 electron followed the gradient poorly."]}, "run_times": {"this_property": ["r²SCAN single point with electric field gradients (14 atoms, 6×6×6 k-mesh): 7 s on 4 vCPUs (AMD EPYC).", "r²SCAN single point (14 atoms, 6×6×6 k-mesh): 6 s on 4 vCPUs (AMD EPYC).", "Together these used 52 vCPU-seconds."]}}